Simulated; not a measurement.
{"formula": "CuF2", "space_group": "Pbca", "property": "effective masses", "method": {"name": "r²SCAN without spin–orbit coupling or phonons, as the bare bands' conductivity masses, averaged over each edge's carriers at 300 K", "program": "The DFT code and BoltzTraP2 26.3.1"}, "notes": ["A carrier's mass is the harmonic mean over directions.", "The distance to the next band is the least at one k-point, among the states within 0.1 eV of the edge.", "The moments are held in their order, which a real crystal may have lost at 300 K. Another order, even of nearly the same energy, can halve or double a heavy mass.", "Coordinates of k are in the reciprocal axes of the conventional cell.", "The remaining notes are on the crystal's structure and ground state.", "r²SCAN can choose the wrong magnetic order, or give one to a crystal that really has none."], "caution": "Some of these results are doubtful; see the notes after them.", "values": {"electron_mass_mₑ": 8.1, "electron_masses_by_direction_mₑ": {"along b": 3.2, "along c": 27, "along a": 44}, "electron_density_of_states_mass_mₑ": 24, "effective_density_of_conduction_states_at_300_K_per_cm3": 2.9e+21, "conduction_bottom_at": "zone-boundary point k = (0.5, 0.5, 0)", "distance_to_the_next_conduction_band_of_its_spin_eV": 0.0, "hole_mass_mₑ": 5.1, "hole_masses_by_direction_mₑ": {"along c": 3.8, "along a": 6.0, "along b": 6.3}, "hole_density_of_states_mass_mₑ": 5.9, "effective_density_of_valence_states_at_300_K_per_cm3": 3.6e+20, "valence_top_at": "Γ", "distance_to_the_next_valence_band_of_its_spin_eV": 0.0}, "structure": {"cell": {"a": 4.673, "b": 5.073, "c": 5.552}, "sites": [["Cu", "4a", 0, 0, 0], ["F", "8c", 0.1768, 0.1886, 0.381]], "relaxed_in": "r²SCAN", "starting_structure": "a calculated one from the Open Quantum Materials Database"}, "ground_state": {"method": "r²SCAN", "program": "dft", "energy_above_hull_meV_per_atom": 13, "magnetic_order": "antiferromagnetic"}, "notes_on_the_results": {"notes": ["Two bands of one spin meet at the conduction bottom, to within 5 meV.", "The gap of these bands, 1.68 eV, is well under HSE06's, 4.96, but HSE06 can overstate the gaps of such compounds, so either may be the nearer.", "The remaining notes are on the crystal's structure and ground state.", "The crystal's relaxation began in space group Pa-3 with 12 atoms in the primitive cell, and didn't keep that symmetry.", "The crystal lies 13 meV per atom above another structure of this formula, a measured one (COD 1533167) in space group P2_1/c.", "Against the structure on which the magnetic orders were first compared, the lowest one's relaxation strains the crystal by up to 11.2% and shifts atoms by up to 0.26 Å.", "Without a U, the gap in r²SCAN of a compound with moments on an open d shell can be several times too narrow."], "on_the_method": {"known_error": "We have no test on magnets or on bands as narrow as its electrons' and holes', whose masses depend strongly on the functional, and whose real carriers often hop as small polarons."}}, "run_times": {"this_property": ["r²SCAN single point with band energies, 5 runs (12 atoms, 432 k-points, spin-polarised): from 20 s (bands at 244 k-points) to 46 s (bands at 296 k-points) on 16 vCPUs (Intel Xeon), summing to 2.5 min.", "BoltzTraP2, band interpolation and Boltzmann transport (12 atoms, 10 bands, 629 irreducible k-points): 15 s on 4 vCPUs (AMD EPYC).", "Together these used 42 vCPU-minutes."]}}